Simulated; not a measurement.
{"formula": "CaAu2Zn6", "space_group": "P4/mmm", "property": "relaxed structure and formation energy", "method": {"name": "r²SCAN", "program": "dft", "known_error": "On alloys and other crystals with few anions or none in our tests, it missed measured formation enthalpies by 0.05 eV per atom and volumes by 1.5% on average. Its competing phases and elements may have used any of our builds. Put on one zero, their energies agreed within 0.13 meV per atom in nine of ten, but about one magnetic run in fifty ended in another state."}, "notes": ["A learned potential took the relaxation's first steps, and DFT finished it. No distortion of lower symmetry was looked for, except any that an order of spins or orbitals brings, so the crystal may be unstable against one.", "The values with spin–orbit coupling rest on a further run, with no atom moved. All the others leave it out.", "The hull is built from a list of measured and predicted phases of these elements, in the same method. Most of those were relaxed by a learned potential and then loosely by DFT, which in a few left the potential's cell as it was.", "In our tests the cohesive energies of 22 transition metals missed by 0.4 eV per atom on average, and a compound carries its elements' errors in proportion.", "The states at the Fermi level are averaged over about 0.1 eV.", "A label such as Zn1 counts that element's sites, in the structure's order.", "The formation energy is relative to fcc Ca, fcc Au and hcp Zn.", "Our list of phases has no other structure of this formula, so none was compared."], "values": {"formation_energy_eV_per_atom": -0.295, "energy_above_hull_meV_per_atom": 62, "cohesive_energy_eV_per_atom": 2.27, "band_gap_eV": 0.0, "states_at_fermi_level_per_eV_per_atom": 0.29, "unenhanced_sommerfeld_coefficient_mJ_per_K2_per_mol_of_atoms": 0.68, "density_g_per_cm3": 8.82, "volume_Å3_per_atom": 17.28, "magnetic_order": "none", "formation_energy_with_spin_orbit_eV_per_atom": -0.301, "band_gap_with_spin_orbit_eV": 0.0, "states_at_fermi_level_with_spin_orbit_per_eV_per_atom": 0.29, "dimensions_of_bonding": 3, "is_polar": false, "nearest_neighbours_Å": {"Au–Zn": 2.62, "Zn–Zn": 2.68, "Ca–Au": 3.15}, "neighbours": {"Ca": "8 Au at 3.15 Å and 8 Zn at 3.65 Å", "Au": "4 Zn at 2.62 Å, 1 Au at 2.73 Å and 4 Ca at 3.15 Å", "Zn1": "12 Zn (8 at 2.68 and 4 at 2.84 Å) [cuboctahedron]", "Zn2": "12 Zn (8 at 2.68 and 4 at 2.84 Å) [cuboctahedron]", "Zn3": "2 Au at 2.62 Å, 8 Zn (4 at 2.68 and 4 at 2.84 Å) and 2 Ca at 3.65 Å [1 more Zn at 3.55 Å]"}, "lowest_mixture_of_other_formulas": [{"formula": "CaAu2Zn4", "space_group": "P4_2/mnm", "share_of_atoms": 0.551, "formation_energy_eV_per_atom": -0.439, "structure_is_from": "Alexandria"}, {"formula": "CaAu4Zn9", "space_group": "I4/mcm", "share_of_atoms": 0.226, "formation_energy_eV_per_atom": -0.314, "structure_is_by_analogy": true}, {"formula": "Ca4Zn51", "space_group": "R-3", "share_of_atoms": 0.222, "formation_energy_eV_per_atom": -0.196, "structure_is_from": "the Materials Project"}], "energy_above_that_mixture_meV_per_atom": 62}, "structure": {"cell": {"a": 4.017, "c": 9.639}, "sites": [["Ca", "1a", 0, 0, 0], ["Au", "2h", 0.5, 0.5, 0.1416], ["Zn", "1b", 0, 0, 0.5], ["Zn", "1d", 0.5, 0.5, 0.5], ["Zn", "4i", 0, 0.5, 0.3158]], "relaxed_in": "r²SCAN", "before_relaxation": {"source": "a calculated one from the Alexandria database", "space_group": "P4/mmm", "cell": {"a": 3.929, "c": 10.497}, "sites": [["Ca", "1a", 0, 0, 0], ["Au", "2h", 0.5, 0.5, 0.1344], ["Zn", "1b", 0, 0, 0.5], ["Zn", "1d", 0.5, 0.5, 0.5], ["Zn", "4i", 0, 0.5, 0.3106]]}}, "notes_on_the_results": {"notes": ["No lower state came from starting with parallel spins."]}, "run_times": {"relaxation_and_ground_state": ["The learned potential PET-MAD, first guess at the structure, which DFT may not use (9 atoms): 18 s on 4 vCPUs (AMD EPYC).", "r²SCAN single point, 5 runs (9 atoms): from 9 s (196 k-points, light settings) to 18 s (576 k-points) on 4 vCPUs (AMD EPYC), summing to 64 s.", "r²SCAN relaxation (9 atoms, 256 k-points, 13 steps): 45 s on 4 vCPUs (AMD EPYC).", "r²SCAN relaxation (9 atoms, 576 k-points, 6 steps): 14 s on 16 vCPUs (AMD EPYC).", "r²SCAN single point with band energies (9 atoms, 294 k-points, bands at 148 k-points): 11 s on 16 vCPUs (AMD EPYC).", "r²SCAN single point with density of states (9 atoms, 147 k-points, 1,176-point k-mesh for the density of states): 14 s on 4 vCPUs (AMD EPYC).", "r²SCAN+SOC single point with density of states (9 atoms, 147 k-points, 1,176-point k-mesh for the density of states): 24 s on 16 vCPUs (AMD EPYC).", "Together these used 22 vCPU-minutes."]}}